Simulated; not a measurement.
{"formula": "La2Pd4AgSb3", "space_group": "P-4m2", "property": "relaxed structure and formation energy", "method": {"name": "r²SCAN", "program": "dft", "known_error": "On compounds other than oxides and halides in our tests, it missed measured formation enthalpies by 0.06 eV per atom and volumes by 1.6% on average. Its competing phases and elements may have used any of our builds. Put on one zero, their energies agreed within 0.13 meV per atom in nine of ten, but about one magnetic run in fifty ended in another state."}, "notes": ["A learned potential took the relaxation's first steps, and DFT finished it. No distortion of lower symmetry was looked for, except any that an order of spins or orbitals brings, so the crystal may be unstable against one.", "The values with spin–orbit coupling rest on a further run, with no atom moved. All the others leave it out.", "The hull is built from a list of measured and predicted phases of these elements, in the same method. Most of those were relaxed by a learned potential and then loosely by DFT, which in a few left the potential's cell as it was.", "In our tests the cohesive energies of 22 transition metals missed by 0.4 eV per atom on average, and a compound carries its elements' errors in proportion.", "The states at the Fermi level are averaged over about 0.1 eV.", "A label such as Pd1 counts that element's sites, in the structure's order.", "Our list of phases has no other structure of this formula, so none was compared."], "values": {"formation_energy_eV_per_atom": -0.897, "energy_above_hull_meV_per_atom": 13, "cohesive_energy_eV_per_atom": 4.37, "band_gap_eV": 0.0, "states_at_fermi_level_per_eV_per_atom": 0.33, "unenhanced_sommerfeld_coefficient_mJ_per_K2_per_mol_of_atoms": 0.78, "density_g_per_cm3": 8.75, "volume_Å3_per_atom": 22.34, "magnetic_order": "none", "formation_energy_with_spin_orbit_eV_per_atom": -0.892, "band_gap_with_spin_orbit_eV": 0.0, "states_at_fermi_level_with_spin_orbit_per_eV_per_atom": 0.33, "dimensions_of_bonding": 3, "is_polar": false, "nearest_neighbours_Å": {"Pd–Sb": 2.57, "Pd–Ag": 2.66, "La–Pd": 3.45}, "neighbours": {"La": "8 Pd (4 at 3.45 and 4 at 3.53 Å), 6 Sb (4 at 3.46 and 2 at 3.56 Å) and 2 Ag at 3.56 Å [1 more Sb at 3.97 Å]", "Pd1 and Pd2": "4 Sb at 2.68 Å, 4 Pd at 3.25 Å and 4 La at 3.45 Å", "Pd3": "3 Sb (1 at 2.57 and 2 at 2.66 Å), 2 Ag at 2.66 Å and 4 La at 3.53 Å", "Ag": "4 Pd at 2.66 Å, 4 Sb at 3.25 Å and 4 La at 3.56 Å [distorted cuboctahedron]", "Sb1": "4 Pd at 2.66 Å, 4 Ag at 3.25 Å and 4 La at 3.56 Å [distorted cuboctahedron]", "Sb2": "5 Pd (1 at 2.57 and 4 at 2.68 Å) and 4 La at 3.46 Å [1 more La at 3.97 Å]"}, "lowest_mixture_of_other_formulas": [{"formula": "LaPd3Sb2", "space_group": "C2/m", "share_of_atoms": 0.6, "formation_energy_eV_per_atom": -0.881, "structure_is_from": "Alexandria"}, {"formula": "LaPdSb", "space_group": "P6_3/mmc", "share_of_atoms": 0.3, "formation_energy_eV_per_atom": -1.268, "structure_is_from": "the Materials Project"}, {"formula": "Ag", "share_of_atoms": 0.1}], "energy_above_that_mixture_meV_per_atom": 13}, "structure": {"cell": {"a": 4.589, "c": 10.607}, "sites": [["La", "2g", 0, 0.5, 0.2433], ["Pd", "1a", 0, 0, 0], ["Pd", "1b", 0.5, 0.5, 0], ["Pd", "2g", 0, 0.5, 0.6265], ["Ag", "1c", 0.5, 0.5, 0.5], ["Sb", "1d", 0, 0, 0.5], ["Sb", "2g", 0, 0.5, 0.8688]], "relaxed_in": "r²SCAN", "before_relaxation": {"source": "a calculated one from the Alexandria database", "space_group": "P-4m2", "cell": {"a": 4.596, "c": 10.729}, "sites": [["La", "2g", 0, 0.5, 0.2433], ["Pd", "1a", 0, 0, 0], ["Pd", "1b", 0.5, 0.5, 0], ["Pd", "2g", 0, 0.5, 0.6287], ["Ag", "1c", 0.5, 0.5, 0.5], ["Sb", "1d", 0, 0, 0.5], ["Sb", "2g", 0, 0.5, 0.8685]]}}, "notes_on_the_results": {"notes": ["The formation energy is relative to double hcp La, fcc Pd (ferromagnetic in r²SCAN, unlike the real metal; the moments lower that metal by about 10 meV per Pd atom), fcc Ag and rhombohedral Sb.", "No lower state came from starting with parallel or opposed spins."]}, "run_times": {"relaxation_and_ground_state": ["The learned potential PET-MAD, first guess at the structure, which DFT may not use (10 atoms): 14 s on 4 vCPUs (AMD EPYC).", "r²SCAN single point, 9 runs: from 13 s (10 atoms, 144 k-points, light settings) to 52 s (20 atoms, 72 k-points, spin-polarised, light settings) on 4 vCPUs (AMD EPYC), summing to 4.4 min.", "r²SCAN single point, 2 runs (20 atoms, 72 k-points, spin-polarised, light settings): 23 to 25 s each on 16 vCPUs (AMD EPYC).", "r²SCAN relaxation (10 atoms, 196 k-points, 6 steps): 16 s on 16 vCPUs (AMD EPYC).", "r²SCAN single point with band energies (10 atoms, 196 k-points, bands at 121 k-points): 15 s on 16 vCPUs (AMD EPYC).", "r²SCAN single point with density of states (10 atoms, 147 k-points, 1,176-point k-mesh for the density of states): 15 s on 16 vCPUs (AMD EPYC).", "r²SCAN+SOC single point with density of states (10 atoms, 147 k-points, 1,176-point k-mesh for the density of states): 47 s on 16 vCPUs (AMD EPYC).", "Together these used 56 vCPU-minutes."]}}